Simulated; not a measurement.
{"formula": "PbAlCl5", "space_group": "C2/c", "property": "orbital make-up of the electronic states", "method": {"name": "r²SCAN+rVV10, with Löwdin's projections of the states", "program": "our DFT code", "known_error": "In our tests on 61 crystals, our DFT code and VASP agreed within 0.05 eV on a centre and 1 point on a share nine times in ten, but another choice of orbitals often changes a share by 10 to 60% of itself, and typically moves a centre by 0.1 eV, or by 0.3 for an early metal's d and 0.7 for a metal's p."}, "notes": ["Our DFT code projects the states on free atoms' orbitals, made orthogonal by Löwdin's method, and our own script averages over energy, so counts and shares are approximate.", "A shell's centre is the mean energy of the middle 80% of its filled states, over all its element's atoms, and its marks are the means around their 10% and 90% points. Its count includes its share of the bonds, so a formally empty shell has one too.", "Energies are from the valence-band top, and states are counted down to −17 eV. A shell may have gaps between its marks, so its centre is a mean and needn't be a level. Weight in a distant band can pull a mark far out, and the centre too.", "The shares of the highest filled and the lowest empty state are means over any states that are degenerate with them. Those within 0.3 eV can differ, since a flatter band nearby can outweigh that state.", "The rest of the states lies in shells that aren't named, such as most elements' outer s, or in no orbital, as between the atoms.", "These states are calculated without spin–orbit coupling, which would split Pb 6p.", "The remaining notes are on the crystal's structure and ground state.", "Without spin–orbit coupling, the gap in r²SCAN+rVV10 of a halide of Tl or Pb is typically about 10% too narrow.", "With spin–orbit coupling a gap in r²SCAN+rVV10 is usually too narrow, so it needn't be nearer the real one than the gap without."], "structure": {"cell": {"a": 10.351, "b": 9.38, "c": 10.408, "beta": 118.64}, "sites": [["Pb", "4a", 0, 0, 0], ["Al", "4e", 0, 0.4284, 0.25], ["Cl", "4e", 0, 0.9035, 0.25], ["Cl", "8f", 0.0331, 0.304, 0.437], ["Cl", "8f", 0.1869, 0.4332, 0.8167]], "relaxed_in": "r²SCAN+rVV10", "starting_structure": "a calculated one from the Alexandria database"}, "values": {"filled_shells": {"Pb 6s": {"electrons_per_atom": 2.0, "centre_eV": -6.4, "lower_mark_eV": -8.3, "upper_mark_eV": -0.9}, "Pb 6p": {"electrons_per_atom": 1.2, "centre_eV": null, "lower_mark_eV": null, "upper_mark_eV": -1.7}, "Al 3p": {"electrons_per_atom": 1.4, "centre_eV": null, "lower_mark_eV": null, "upper_mark_eV": -3.0}, "Cl 3p": {"electrons_per_atom": 5.5, "centre_eV": -2.52, "lower_mark_eV": -4.5, "upper_mark_eV": -1.1}}, "shares_within_0.3_eV_of_the_valence_band_top_percent": {"Cl 3p": 76, "Pb 6s": 20, "Pb 6p": 1, "Al 3p": 1, "the rest": 2}, "shares_within_0.3_eV_of_the_conduction_band_bottom_percent": {"Pb 6p": 70, "Cl 3p": 9, "Al 3p": 2, "the rest": 19}, "shares_of_the_highest_filled_state_percent": {"Cl 3p": 77, "Pb 6s": 22, "the rest": 1}, "shares_of_the_lowest_empty_state_percent": {"Pb 6p": 70, "Cl 3p": 6, "Al 3p": 1, "the rest": 23}}, "ground_state": {"method": "r²SCAN+rVV10", "program": "our DFT code", "energy_above_hull_meV_per_atom": 89, "magnetic_order": "none"}, "notes_on_the_results": {"notes": ["Part of Pb 6p lies far down, among the s bands, which pull its lower mark down to −14.5 eV, and can pull its centre too, which comes out at −4.82 eV, so neither is given as a value.", "Part of Al 3p lies far down, among the s bands, which pull its lower mark down to −15.1 eV, and can pull its centre too, which comes out at −8.45 eV, so neither is given as a value."]}, "run_times": {"this_property": ["Our DFT code, r²SCAN+rVV10 single point with density of states (14 atoms, 4×4×4 k-mesh, 9×9×9 k-mesh for the density of states): 51 s on 16 vCPUs (Intel Xeon)."]}}